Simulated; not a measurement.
{"formula": "Zn2Pd3O8", "space_group": "C2/m", "property": "effective masses", "method": {"name": "r²SCAN without spin–orbit coupling or phonons, as the bare bands' conductivity masses, averaged over each edge's carriers at 300 K", "program": "The DFT code and BoltzTraP2 26.3.1"}, "notes": ["A carrier's mass is the harmonic mean over directions.", "The distance to the next band is the least at one k-point, among the states within 0.1 eV of the edge.", "Coordinates of k are in the reciprocal axes of the conventional cell.", "The remaining notes are on the crystal's structure and ground state.", "The gap of an oxide of Zn, Cd, In or tetravalent Sn in r²SCAN is often half the real one."], "caution": "Some of these results are doubtful; see the notes after them.", "values": {"electron_mass_mₑ": 1.2, "electron_masses_by_direction_mₑ": {"at 28° from the normal to the ab plane": 0.66, "at 2° from [10−1]": 2.1, "along b": 2.3}, "electron_density_of_states_mass_mₑ": 3.4, "effective_density_of_conduction_states_at_300_K_per_cm3": 1.6e+20, "conduction_bottom_at": "near k = (0.59, 0, −0.41)", "distance_to_the_next_conduction_band_eV": 0.36, "hole_mass_mₑ": 3.2, "hole_masses_by_direction_mₑ": {"at 5° from the normal to the ab plane": 1.8, "at 5° from a": 4.9, "along b": 6.3}, "hole_density_of_states_mass_mₑ": 3.6, "effective_density_of_valence_states_at_300_K_per_cm3": 1.7e+20, "valence_top_at": "zone-boundary point k = (1, 0, 0)", "distance_to_the_next_valence_band_eV": 0.11}, "structure": {"cell": {"a": 9.688, "b": 5.918, "c": 5.197, "beta": 101.11}, "sites": [["Zn", "4i", 0.3002, 0, 0.9148], ["Pd", "2a", 0, 0, 0], ["Pd", "4h", 0, 0.2513, 0.5], ["O", "4i", 0.1063, 0, 0.3675], ["O", "4i", 0.3905, 0, 0.6129], ["O", "8j", 0.1224, 0.2279, 0.8611]], "relaxed_in": "r²SCAN", "starting_structure": "a calculated one from the Alexandria database"}, "ground_state": {"method": "r²SCAN", "program": "dft", "energy_above_hull_meV_per_atom": 28, "magnetic_order": "none"}, "notes_on_the_results": {"notes": ["The gap of these bands, 1.25 eV, is well under HSE06's with spin–orbit coupling, 2.52, so their edges may be other states than the real ones, or have other shapes."], "on_the_method": {"known_error": "We have no test on bands as narrow as its holes', whose masses depend strongly on the functional, and whose real carriers often hop as small polarons."}}, "run_times": {"this_property": ["r²SCAN single point with band energies, 5 runs (13 atoms, 64 k-points): from 9 s (bands at 116 k-points) to 18 s (bands at 320 k-points) on 16 vCPUs (AMD EPYC), summing to 62 s.", "r²SCAN single point with band energies (13 atoms, 64 k-points, bands at 1 k-point): 7 s on 4 vCPUs (AMD EPYC).", "BoltzTraP2, band interpolation and Boltzmann transport (13 atoms, 5 bands, 624 irreducible k-points): 10 s on 4 vCPUs (Intel Xeon).", "Together these used 18 vCPU-minutes."]}}